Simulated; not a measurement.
{"formula": "CsErCdTe3", "space_group": "Cmcm", "property": "self-trapping of a carrier as a small polaron", "of": {"carrier": "hole"}, "method": {"name": "r²SCAN+rVV10 supercell at one k-point, searched from several distortions in PBEsol, with the carrier's self-interaction avoided by taking its energy from an orbital of the distorted, neutral cell and its forces from a run with a twentieth of it, and corrected for the cell's size", "program": "VASP 6.6.1, with our DFT code for the permittivities, and pydefect 0.10.1 for the correction", "known_error": "In 34 cases in oxides and halides, of which only three were free holes, it agreed with measurement on whether a carrier traps itself."}, "notes": ["The values leave out spin–orbit coupling.", "The remaining notes are on the crystal's structure and ground state.", "Er is calculated as trivalent, with its 4f electrons held in the core, so their moment and levels are left out. Its PAW file is pslibrary's, regenerated with an added f projector that was set by agreement with VASP.", "The gap in r²SCAN+rVV10 is typically 20 to 30% too narrow, by our tests.", "With spin–orbit coupling a gap in r²SCAN+rVV10 is usually too narrow, so it needn't be nearer the real one than the gap without.", "The ground state's values with spin–orbit coupling are our DFT code's without it, plus the changes that VASP finds in r²SCAN, since our DFT code can't add it with our PAW files that hold 4f electrons in the core."], "caution": "The crystal's structure or ground state is in some doubt; see the notes after the results.", "structure": {"cell": {"a": 4.465, "b": 16.732, "c": 11.707}, "sites": [["Cs", "4c", 0, 0.2511, 0.25], ["Er", "4a", 0, 0, 0], ["Cd", "4c", 0, 0.5416, 0.25], ["Te", "4c", 0, 0.9362, 0.25], ["Te", "8f", 0, 0.3762, 0.5435]], "relaxed_in": "r²SCAN+rVV10", "starting_structure": "a measured one from the Crystallography Open Database"}, "values": {"trapping_energy_eV": 0.0}, "ground_state": {"method": "r²SCAN+rVV10", "program": "our DFT code", "energy_above_hull_meV_per_atom": 0, "magnetic_order_without_4f_moments": "none"}, "notes_on_the_results": {"notes": ["The supercell has 48 atoms, and its images lie 10.7 Å apart. In that cell, at one mean-value k-point, away from Γ, VASP relaxed five starting distortions with PBEsol, and then with r²SCAN+rVV10 the two lowest that stayed localised and the likeliest that didn't. In r²SCAN+rVV10, at that k-point, the undistorted cell's highest filled orbital is 86% on Te and 10% on Er, counting only what lies within spheres about the atoms. The hole's level is the energy of the highest filled orbital of the distorted, neutral cell.", "A localised hole is only metastable, and costs 0.24 eV more than a free one at the valence-band top. So the trapping energy is given as 0. Its level lies 0.50 eV above that edge, and the distortion costs 0.74 eV.", "The carrier is shared by two Te, which close from 4.27 to 3.65 Å and hold 36% of its orbital each.", "These energies already include pydefect's correction for the cell's small size, mostly for the ions' polarisation beyond it. It lowers the hole's energy by 0.14 eV and deepens its level by 0.27 eV, but those parts depend on the supercell, and only the totals belong to the crystal. The correction uses a high-frequency permittivity of 4.8 to 6.8 by axis, and a static permittivity of 7.3 to 14.3 by axis.", "A starting distortion around a single atom was calculated for Te, and for no other element. The 4f shell of Er is frozen, so the hole can't go into it here. If it does in the real crystal, it is trapped more deeply.", "The remaining notes are on the crystal's structure and ground state.", "The ground state's band edges weren't searched for again with spin–orbit coupling, so its gap with that may be too wide."]}, "run_times": {"this_property": ["Our DFT code, r²SCAN single point, 2 runs (12 atoms): 7 s (24 k-points) and 13 s (120 k-points) on 4 vCPUs (AMD EPYC).", "Our DFT code, r²SCAN single point with band energies (12 atoms, 24 k-points, bands at 48 k-points): 9 s on 16 vCPUs (AMD EPYC).", "Our DFT code, r²SCAN single point with band energies (12 atoms, 24 k-points, bands at 8 k-points): 7 s on 4 vCPUs (AMD EPYC).", "Our DFT code, r²SCAN DFPT Γ-point phonons, permittivity and Born charges with their ground state (12 atoms, 48 k-points, 256-point k-mesh for the field's response in a reduced basis): 13 min on 16 vCPUs (Intel Xeon).", "pydefect, finite-size charge corrections, 4 runs: 4 to 6 s each on 4 vCPUs (AMD EPYC), summing to 19 s."]}}